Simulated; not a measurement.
{"material": "amorphous SiO₂/largely crystalline HfO₂ with an oxide layer of 50% Ca and 50% Sr", "family": "dipole layers between amorphous silica and largely crystalline hafnia", "design": {"dopant": "Sr", "codopant": "Ca", "share": 50}, "added_cations_1e14_per_cm2": {"Ca": 3.63, "Sr": 3.63}, "method": "Learned potentials made this structure. NEP89 quenched the two films, and PET-MAD relaxed them, and then, with every mass set to 25 u, melted the middle of the stack at 5000 K, held it at 3200 K for 4.5 ps, cooled it to 1400 K in 9 ps and then to 100 K, and relaxed it. r²SCAN in our DFT code at 500 eV (PAW, Γ point, dipole correction) then relaxed it for up to 12 steps, towards 0.12 eV/Å. Atoms tagged 0 stayed where the potentials put them, and those tagged 2 moved as one body. The undoped stacks' and crystalline oxides' values were calculated beforehand in our DFT code, with the same PAW files. A threshold shift is the vacuum step of a blank, which is the same stack with a layer of HfO₂, less this stack's.", "check_against_measurements": {"summary": "This method missed its check against measured shifts twice. At first, against the stack with no layer, only three of La, Al, Y, Mg and Sc had the right sign, where four were asked. The blank was brought in after that, and Ti, Ta, Sr and three lanthanides were tried, the last with Y standing in for them in the melt. Differences between layers were then 0.32 V off (root mean square), where 0.25 was allowed and predicting no change gives 0.44. Against the blank, ten of the 11 shifts were too negative, and two of the three measured as positive weren't reproduced. The most negative shift was about twice the largest reported for it, and for the four new elements with negative measured shifts, differences were no better than predicting none. So the check supports a large change's direction, and not its size. Most measured doses are unknown, and two values are inferred from abstracts. The other elements, and the gap, thickness and energy, are unchecked.", "properties": {"threshold shift": {"bar": "missed, with differences between layers 0.32 V off, where 0.25 was allowed and predicting no change gives 0.44, and two of three measured positive shifts not reproduced", "least_change_taken_as_resolved": "0.75 V"}}}, "limits": "There is no silicon channel, gate metal or fixed charge, and the layer was put at the interface by hand. The potentials have no explicit long-range electrostatics. PET-MAD's energies favour large dipoles more than r²SCAN's do, so it probably exaggerates differences between layers. The slab's free faces can set its gap. The melt's height is fixed by an assumed volume for each oxide, which the added thickness mostly repeats.", "zero_of_the_shifts": "The blank only adds HfO₂ to HfO₂, which should shift nothing, yet its vacuum step lies 0.26 ± 0.05 V from that of the stack with no layer, for an unknown cause. So the zero of these shifts is unsure by about that much, and those from the blank were mostly more negative than the measured ones.", "cells": 127, "threshold_shift_V": {"mean": -1.178, "standard_error": 0.075}, "added_thickness_angstrom": {"mean": 2.243, "standard_error": 0.021}, "slab_gap_r2SCAN_plus_HSE06_opening_eV": {"mean": 4.787, "standard_error": 0.047}, "energy_per_cation_from_crystalline_oxide_eV": {"mean": -0.873, "standard_error": 0.03}, "single_cells_shifts_V": [-0.73, -1.54, -1.05, -0.73, -2.43, -1.96, -2.72, -1.57, -1.23, -0.79, -1.18, -1.29, -0.32, -1.58, -1.33, -1.12, -1.8, -0.8, 0.57, -0.82, -1.34, 0.29, -0.48, -1.59, -2.64, -1.86, -0.8, -0.26, -1.64, -1.01, -1.0, -1.79, 0.14, -0.17, -1.54, -0.62, -2.18, -0.18, -1.68, -1.1, -0.68, -0.04, -2.96, -2.56, -1.92, -0.87, -0.28, -1.12, -1.1, 0.47, -1.3, -1.74, -0.26, -0.79, -0.61, -2.38, -1.76, -2.13, -1.34, -2.29, -0.61, -3.59, -1.36, -0.61, -0.96, -0.65, -1.87, -1.42, -0.95, -1.1, 0.46, -2.33, -0.2, 0.1, -2.84, -1.97, -0.81, -3.28, -2.9, -1.0, -0.56, -0.7, -0.3, -2.88, -0.82, -1.35, -0.92, -2.26, -1.79, -1.25, 0.17, -1.11, -0.07, -1.36, -0.46, -0.45, -1.06, -2.38, -1.55, -1.64, -1.42, -0.09, 0.37, -1.36, -1.44, -2.08, -1.13, -1.8, -1.59, -1.4, -1.12, -1.55, -1.41, -0.2, -0.23, -0.24, 0.01, -0.11, -0.58, -1.21, -0.89, 0.03, -1.99, -2.28, -1.91, -1.03, -0.77], "report": "Means over 127 cells, each ± its standard error. Learned potentials melted, quenched and relaxed them, and r²SCAN relaxed their middles further.\nLeft out: 1 because an atom of the melt reached an outer face.\nThreshold shift from the blank: −1.18 ± 0.08 V. Single cells scatter by 0.85 V, with quartiles of −1.71, −1.12 and −0.61 V.\nThat is a dipole of −0.43 ± 0.03 D for each added cation, counted positive where the hafnia's side is positive.\nFrom the stack with no layer, the shift would be −0.92 ± 0.09 V. The check against measurements didn't settle which zero is better.\nFormal ionic charges on the same atoms, with no electronic screening, would give −1.53 ± 0.30 V from the blank.\nIn 4 of the cells, HSE06 at fixed atoms moves the shift by +0.01 ± 0.02 V. That isn't included.\nNo measured shift was compared for Ca.\nMeasured with Sr alone, in other stacks: the most negative of five caps of unknown dose (Kirsch et al., Applied Physics Letters, 2008), whose shifts were 0.25 to 0.6 V in size (Sivasubramani et al., VLSI Symposium 2007).\nCa: effective coordination number 4.8, with Ca–O bonds of 2.33 Å. Of its oxygens, 55% also bind Si and 54% Hf. Its depths have a standard deviation of 2.2 Å.\nSr: effective coordination number 5.2, with Sr–O bonds of 2.53 Å. Of its oxygens, 59% also bind Si and 52% Hf. Its depths have a standard deviation of 2.0 Å.\nAgainst the stack with no layer, Si–O–Si bridges change by −2.1 ± 0.2 a cell, and oxygens on just one Si by +4.4 ± 0.4. Against the blank, whose HfO₂ itself opens about two bridges, they change by −0.1 ± 0.2 and +0.3 ± 0.4.\nThickness added to the stack with no layer: +2.24 ± 0.02 Å. The melt was held 2.31 Å taller, by an assumed 31.8 Å³ for each added cation with its oxygen, so this thickness mostly repeats an input.\nGap of the whole slab: 4.79 ± 0.05 eV, against 5.09 in the blank. It is r²SCAN's mean of 3.79 eV, plus the 1.00 eV that HSE06 adds in 4 of the cells.\nIn r²SCAN the highest filled state lies 94% on O, with 29% in the two unmelted outer layers. In r²SCAN the lowest empty state lies 57% on O, 22% on Hf, 13% on Si, with 55% in the two unmelted outer layers. A state's shares are as our DFT code divides it among the atoms, and another division would give other shares.\nEnergy to take in a cation from CaO (space group 225, relaxed in r²SCAN in VASP) and SrO (space group 225, relaxed in r²SCAN in VASP): −0.87 ± 0.03 eV. It includes what the fast quench leaves in the glass.\nr²SCAN's root mean square force on the melted atoms was 0.26 eV/Å before it relaxed them. The largest force left in a cell has a median of 0.10 eV/Å, and is at most 3.26.", "run_times": ["melt and quench of 2 cells with the learned potential PET-MAD, 64 runs (160 atoms): 1,929 to 5,325 s each on 4 vCPUs (AMD EPYC, Intel Xeon).", "r²SCAN relaxation in our DFT code, 127 runs (160 atoms): 106 to 887 s each on 16 vCPUs (AMD EPYC, Intel Xeon).", "HSE06 single point in our DFT code, 4 runs (160 atoms): 398 to 723 s each on 16 vCPUs (AMD EPYC, Intel Xeon)."]}